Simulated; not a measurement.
{"formula": "Mn4CuAlC2", "space_group": "P-6m2", "property": "orbital make-up of the electronic states", "method": {"name": "r²SCAN, with Löwdin's projections of the states", "program": "our DFT code", "known_error": "In our tests on 61 crystals, our DFT code and VASP agreed within 0.05 eV on a centre and 1 point on a share nine times in ten, but another choice of orbitals often changes a share by 10 to 60% of itself, and typically moves a centre by 0.1 eV, or by 0.3 for an early metal's d and 0.7 for a metal's p."}, "notes": ["Our DFT code projects the states on free atoms' orbitals, made orthogonal by Löwdin's method, and our own script averages over energy, so counts and shares are approximate.", "A shell's centre is the mean energy of the middle 80% of its filled states, over all its element's atoms, and its marks are the means around their 10% and 90% points. Its count includes its share of the bonds, so a formally empty shell has one too.", "Energies are from the Fermi level, and states are counted down to −12 eV, or −17 for Al 3p and C 2p. A shell may have gaps between its marks, so its centre is a mean and needn't be a level. Weight in a distant band can pull a mark far out, and the centre too.", "Densities of states are of both spins, and are converged to about 5%, except beside narrow peaks and in dips. Those at the Fermi level are averaged over about 0.1 eV, so beside a steep edge they take in its tail.", "The rest of the states lies in shells that aren't named, such as most elements' outer s, or in no orbital, as between the atoms. Most metals' empty p shells aren't projected on, so their neighbours' counts and shares take in part of that weight.", "The remaining notes are on the crystal's structure and ground state.", "r²SCAN can give a metal moments that are too large, or that the real one lacks, and can choose the wrong order."], "structure": {"cell": {"a": 2.851, "c": 12.659}, "sites": [["Mn", "2g", 0, 0, 0.3336], ["Mn", "2h", "1/3", "2/3", 0.1609], ["Cu", "1a", 0, 0, 0], ["Al", "1d", "1/3", "2/3", 0.5], ["C", "2i", "2/3", "1/3", 0.2478]], "relaxed_in": "r²SCAN", "starting_structure": "a calculated one from the Open Quantum Materials Database"}, "values": {"filled_shells": {"Mn 3d": {"electrons_per_atom": 5.6, "centre_eV": -2.83, "lower_mark_eV": -5.6, "upper_mark_eV": -0.9}, "Cu 3d": {"electrons_per_atom": 9.7, "centre_eV": -2.93, "lower_mark_eV": -3.9, "upper_mark_eV": -1.9}, "Al 3p": {"electrons_per_atom": 2.4, "centre_eV": -3.84, "lower_mark_eV": -7.9, "upper_mark_eV": -1.1}, "C 2p": {"electrons_per_atom": 3.4, "centre_eV": -5.24, "lower_mark_eV": -7.1, "upper_mark_eV": -2.7}}, "states_at_the_fermi_level_per_eV_per_atom": 0.24, "mean_states_per_eV_per_atom_in_ranges_from_the_fermi_level": {"−1.5 to 0 eV": 0.55, "−0.3 to 0 eV": 0.26, "0 to 0.3 eV": 0.39, "0 to 1.5 eV": 0.5}, "shares_at_the_fermi_level_percent": {"Mn 3d": 73, "Al 3p": 5, "Cu 3d": 5, "C 2p": 4, "the rest": 13}, "states_at_the_fermi_level_per_eV_per_atom_of_its_element": {"Mn 3d": 0.34, "Cu 3d": 0.092, "Al 3p": 0.099, "C 2p": 0.036}}, "ground_state": {"method": "r²SCAN", "program": "our DFT code", "energy_above_hull_meV_per_atom": 58, "magnetic_order": "antiferromagnetic"}, "notes_on_the_results": {"notes": ["Within 1.5 eV of the Fermi level the density of states, per eV and atom and averaged over about 0.1 eV, is highest (1.09) at the lower end of that range. Within 1.5 eV of the Fermi level it is lowest (0.23) at −0.05 eV."]}, "run_times": {"this_property": ["Our DFT code, r²SCAN single point with density of states (16 atoms, 588 k-points, 2,028-point k-mesh for the density of states, spin-polarised): 50 s on 16 vCPUs (AMD EPYC)."]}}